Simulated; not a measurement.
{"formula": "Mn2(HPO3)F2", "space_group": "Pnma", "property": "altermagnetism and spin splitting", "method": {"name": "r²SCAN+U (U = 1.7 eV on Mn)", "program": "dft", "known_error": "Its classing of a given order agreed with a second analysis for all 137 antiferromagnets in our tests, and r²SCAN overstated the largest splitting by 40% in the one metal that we set against photoemission (Yang et al., arXiv:2405.12575)."}, "notes": ["The remaining notes are on the crystal's structure and ground state.", "In our tests on oxides of divalent Mn or Ni, the gap in r²SCAN with a U was mostly too narrow, by up to 1.8 eV.", "r²SCAN+U can choose the wrong magnetic order, or give one to a crystal that really has none."], "structure": {"cell": {"a": 7.586, "b": 10.234, "c": 5.53}, "sites": [["Mn", "8d", 0.0978, 0.0616, 0.2508], ["H", "4c", 0.2632, 0.25, 0.6865], ["P", "4c", 0.3356, 0.25, 0.9179], ["O", "4c", 0.1819, 0.25, 0.1012], ["O", "8d", 0.0518, 0.6265, 0.4419], ["F", "8d", 0.1547, 0.5453, 0.9277]], "relaxed_in": "r²SCAN+U (U = 1.7 eV on Mn)", "starting_structure": "a measured one from the Crystallography Open Database"}, "values": {"is_altermagnet": true, "largest_spin_moment_within_a_sphere_μB": 4.26, "wave_type": "d", "mean_splitting_in_the_top_1_eV_of_filled_states_eV": 0.005, "mean_splitting_in_the_bottom_1_eV_of_empty_states_eV": 0.01, "largest_splitting_in_those_filled_states_eV": 0.066, "is_clearly_below_other_sorts_of_order": true, "best_other_order_less_best_altermagnet_meV_per_magnetic_atom": 1.2}, "ground_state": {"method": "r²SCAN+U", "program": "dft", "energy_above_hull_meV_per_atom": 0, "magnetic_order": "antiferromagnetic"}, "notes_on_the_results": {"notes": ["In the calculated order, spins are parallel out to 3.38 Å, and opposed in all of the Mn–Mn pairs at 3.79 Å and in all at 3.82 Å. The real crystal's pattern can be another.", "It is an altermagnet, of d-wave type. No translation or inversion takes one spin's atoms to the other's, but a twofold screw rotation does. So the two spins' bands are split, with a sign that changes across two surfaces through Γ. Of the orders that were searched, the best that isn't an altermagnet lies 2.5 meV per Mn higher. An order that alternates from cell to cell is no altermagnet. For each of the 7 distinct ways to double the cell, the one that is most like this order was also run, with no atom moved from this order's own relaxed structure. The lowest of those, which alternates across the (010) planes, lies 1.2 meV per Mn higher. The energy that is given for the best other order counts the lowest of the doubled cells too.", "The splittings leave out spin–orbit coupling, and are between each band and the same band of the other spin at its k-point. A mean splitting is over a mesh of 251 k-points that is skewed to keep off the planes where symmetry allows no splitting. The largest splitting found in the top 1 eV of the filled states is 0.066 eV, between −0.43 and −0.36 eV from the valence top, at a point near k = (0, 0.22, 0.2). Bands are paired in order of energy, which understates a splitting where they cross. Here k is in the reciprocal axes of the conventional cell."]}, "run_times": {"this_property": ["r²SCAN+U single point with band energies (36 atoms, 96 k-points, bands at 125 k-points, spin-polarised): 86 s on 16 vCPUs (AMD EPYC).", "r²SCAN+U single point, 8 runs (spin-polarised): from 31 s to 72 s (both of those: 72 atoms, 32 k-points) on 16 vCPUs, summing to 5.9 min.", "Together these used 1.9 vCPU-hours."]}}